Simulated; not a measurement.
{"formula": "Nb4FeSi3", "space_group": "I4/mcm", "property": "orbital make-up of the electronic states", "method": {"name": "r²SCAN, with Löwdin's projections of the states", "program": "our DFT code", "known_error": "In our tests on 61 crystals, our DFT code and VASP agreed within 0.05 eV on a centre and 1 point on a share nine times in ten, but another choice of orbitals often changes a share by 10 to 60% of itself, and typically moves a centre by 0.1 eV, or by 0.3 for an early metal's d and 0.7 for a metal's p."}, "notes": ["Our DFT code projects the states on free atoms' orbitals, made orthogonal by Löwdin's method, and our own script averages over energy, so counts and shares are approximate.", "A shell's centre is the mean energy of the middle 80% of its filled states, over all its element's atoms, and its marks are the means around their 10% and 90% points. Its count includes its share of the bonds, so a formally empty shell has one too.", "Energies are from the Fermi level, and states are counted down to −12 eV, or −17 for Nb 4d and Si 3p. A shell may have gaps between its marks, so its centre is a mean and needn't be a level. Weight in a distant band can pull a mark far out, and the centre too.", "Densities of states are of both spins, and are converged to about 5%, except beside narrow peaks and in dips. Those at the Fermi level are averaged over about 0.1 eV, so beside a steep edge they take in its tail.", "The rest of the states lies in shells that aren't named, such as most elements' outer s, or in no orbital, as between the atoms. Most metals' empty p shells aren't projected on, so their neighbours' counts and shares take in part of that weight.", "The remaining notes are on the crystal's structure and ground state.", "r²SCAN puts the magnetic metals Cr, Fe and Co too low in energy beside many of their compounds, so one that has been made can seem unstable, most of all where that element is among its competing phases.", "r²SCAN can give a metal moments that are too large, or that the real one lacks, and can choose the wrong order."], "structure": {"cell": {"a": 9.922, "c": 4.906}, "sites": [["Nb", "16k", 0.083, 0.2174, 0], ["Fe", "4b", 0, 0.5, 0.25], ["Si", "4a", 0, 0, 0.25], ["Si", "8h", 0.1518, 0.6518, 0]], "relaxed_in": "r²SCAN", "starting_structure": "a calculated one from the Alexandria database"}, "values": {"filled_shells": {"Nb 4d": {"electrons_per_atom": 4.4, "centre_eV": -2.53, "lower_mark_eV": -6.1, "upper_mark_eV": -0.6}, "Fe 3d": {"electrons_per_atom": 6.7, "centre_eV": -2.82, "lower_mark_eV": -4.6, "upper_mark_eV": -0.8}, "Si 3p": {"electrons_per_atom": 2.9, "centre_eV": -3.78, "lower_mark_eV": -6.3, "upper_mark_eV": -1.7}}, "states_at_the_fermi_level_per_eV_per_atom": 0.36, "mean_states_per_eV_per_atom_in_ranges_from_the_fermi_level": {"−1.5 to 0 eV": 0.66, "−0.3 to 0 eV": 0.49, "0 to 0.3 eV": 0.4, "0 to 1.5 eV": 0.58}, "shares_at_the_fermi_level_percent": {"Nb 4d": 66, "Fe 3d": 19, "Si 3p": 9, "the rest": 7}, "states_at_the_fermi_level_per_eV_per_atom_of_its_element": {"Nb 4d": 0.47, "Fe 3d": 0.53, "Si 3p": 0.085}}, "ground_state": {"method": "r²SCAN", "program": "our DFT code", "energy_above_hull_meV_per_atom": 29, "magnetic_order": "ferromagnetic"}, "notes_on_the_results": {"notes": ["Within 1.5 eV of the Fermi level the density of states, per eV and atom and averaged over about 0.1 eV, is highest (0.81) at −1.45 eV. Within 1.5 eV of the Fermi level it is lowest (0.34) at +0.05 eV."]}, "run_times": {"this_property": ["Our DFT code, r²SCAN single point with density of states (16 atoms, 8×8×8 k-mesh, 15×15×15 k-mesh for the density of states, spin-polarised): 2.0 min on 16 vCPUs (AMD EPYC)."]}}